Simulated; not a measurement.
{"formula": "Y4SbAsS2", "space_group": "P2/m", "property": "orbital make-up of the electronic states", "method": {"name": "r²SCAN, with Löwdin's projections of the states", "program": "our DFT code", "known_error": "In our tests on 61 crystals, our DFT code and VASP agreed within 0.05 eV on a centre and 1 point on a share nine times in ten, but another choice of orbitals often changes a share by 10 to 60% of itself, and typically moves a centre by 0.1 eV, or by 0.3 for an early metal's d and 0.7 for a metal's p."}, "notes": ["Our DFT code projects the states on free atoms' orbitals, made orthogonal by Löwdin's method, and our own script averages over energy, so counts and shares are approximate.", "A shell's centre is the mean energy of the middle 80% of its filled states, over all its element's atoms, and its marks are the means around their 10% and 90% points. Its count includes its share of the bonds, so a formally empty shell has one too.", "Energies are from the Fermi level, and states are counted down to −17 eV. A shell may have gaps between its marks, so its centre is a mean and needn't be a level. Weight in a distant band can pull a mark far out, and the centre too.", "Densities of states are of both spins, and are converged to about 5%, except beside narrow peaks and in dips. Those at the Fermi level are averaged over about 0.1 eV, so beside a steep edge they take in its tail.", "The rest of the states lies in shells that aren't named, such as most elements' outer s, or in no orbital, as between the atoms. Most metals' empty p shells aren't projected on, so their neighbours' counts and shares take in part of that weight.", "The d shell of Y is wide enough to take in part of the neighbours' states, so its weight in the filled states and at the Fermi level can be too high.", "These states are calculated without spin–orbit coupling, which would split Sb 5p."], "structure": {"cell": {"a": 7.047, "b": 4.09, "c": 7.121, "beta": 109.55}, "sites": [["Y", "2m", 0.256, 0, 0.7412], ["Y", "2n", 0.2657, 0.5, 0.2667], ["Sb", "1a", 0, 0, 0], ["As", "1f", 0, 0.5, 0.5], ["S", "1e", 0.5, 0.5, 0], ["S", "1g", 0.5, 0, 0.5]], "relaxed_in": "r²SCAN", "starting_structure": "a calculated one from the Alexandria database"}, "values": {"filled_shells": {"Y 4d": {"electrons_per_atom": 2.1, "centre_eV": null, "lower_mark_eV": null, "upper_mark_eV": -0.4}, "Sb 5s": {"electrons_per_atom": 1.5, "centre_eV": -9.92, "lower_mark_eV": -10.2, "upper_mark_eV": -9.0}, "Sb 5p": {"electrons_per_atom": 3.9, "centre_eV": -2.89, "lower_mark_eV": -4.4, "upper_mark_eV": -1.8}, "As 4s": {"electrons_per_atom": 1.5, "centre_eV": -11.33, "lower_mark_eV": -11.5, "upper_mark_eV": -10.8}, "As 4p": {"electrons_per_atom": 4.0, "centre_eV": -3.2, "lower_mark_eV": -4.3, "upper_mark_eV": -2.2}, "S 3p": {"electrons_per_atom": 4.7, "centre_eV": -5.26, "lower_mark_eV": -6.0, "upper_mark_eV": -3.9}}, "states_at_the_fermi_level_per_eV_per_atom": 0.34, "mean_states_per_eV_per_atom_in_ranges_from_the_fermi_level": {"−1.5 to 0 eV": 0.17, "−0.3 to 0 eV": 0.34, "0 to 0.3 eV": 0.31, "0 to 1.5 eV": 0.5}, "shares_at_the_fermi_level_percent": {"Y 4d": 80, "Sb 5p": 4, "S 3p": 4, "As 4p": 3, "the rest": 7}, "states_at_the_fermi_level_per_eV_per_atom_of_its_element": {"Y 4d": 0.55, "Sb 5s": 0.002, "Sb 5p": 0.12, "As 4s": 0.004, "As 4p": 0.088, "S 3p": 0.058}}, "ground_state": {"method": "r²SCAN", "program": "our DFT code", "energy_above_hull_meV_per_atom": 43, "magnetic_order": "none"}, "notes_on_the_results": {"notes": ["Part of Y 4d lies far down, among the s bands, which pull its lower mark down to −9.7 eV, and can pull its centre too, which comes out at −3.64 eV, so neither is given as a value.", "Within 1.5 eV of the Fermi level the density of states, per eV and atom and averaged over about 0.1 eV, is highest (0.80) at the upper end of that range. Within 1.5 eV of the Fermi level it is lowest (0.050) at −1.25 eV."]}, "run_times": {"this_property": ["Our DFT code, r²SCAN single point with density of states (8 atoms, 324 k-points, 1,600-point k-mesh for the density of states): 33 s on 16 vCPUs (AMD EPYC)."]}}